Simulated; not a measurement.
{"formula": "Fe2P2O7", "space_group": "P-1", "property": "band gap", "method": {"name": "HSE06, without phonons or spin–orbit coupling", "program": "dft", "known_error": "In our tests on 44 magnetic insulators of 3d metals, HSE06 missed the measured gap, mostly an edge of absorption, by 0.7 eV on average, and was usually too wide."}, "notes": ["Whether the gap is direct is judged in the zone of the magnetic cell, which is twice as large as the crystal's primitive cell and folds its bands.", "Excitations within a partly filled d shell can absorb light far below this gap.", "The remaining notes are on the crystal's structure and ground state.", "r²SCAN+U can choose the wrong magnetic order, or give one to a crystal that really has none."], "structure": {"cell": {"a": 4.503, "b": 5.253, "c": 5.525, "alpha": 103.7, "beta": 97.93, "gamma": 99.09}, "sites": [["Fe", "2i", 0.4826, 0.318, 0.6991], ["P", "2i", 0.0914, 0.784, 0.7868], ["O", "1a", 0, 0, 0], ["O", "2i", 0.2126, 0.3812, 0.3699], ["O", "2i", 0.2757, 0.9351, 0.6355], ["O", "2i", 0.2786, 0.6223, 0.9195]], "relaxed_in": "r²SCAN+U (U = 2.5 eV on Fe)", "starting_structure": "a measured one from the Crystallography Open Database"}, "values": {"band_gap_eV": 4.21, "gap_type": "indirect", "least_direct_gap_eV": 4.24, "sizes_of_the_largest_moments_within_atomic_spheres_μB": {"Fe": 3.43}}, "ground_state": {"method": "r²SCAN+U", "program": "dft", "energy_above_hull_meV_per_atom": 0, "band_gap_eV": 3.49, "magnetic_order": "antiferromagnetic"}, "run_times": {"this_property": ["HSE06 single point with band energies (22 atoms, 24 k-points, bands at 7 k-points, spin-polarised): 4.7 min on 16 vCPUs (AMD EPYC)."]}}